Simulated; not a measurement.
{"property": "cleavage", "host": "Cu", "host_structure": "fcc", "plane": "(3 1 0)", "series": ["The cleavage of fcc Cu", "The cleavage of fcc crystals on (3 1 0)"], "definition": "The work of separation is the energy to part the crystal at a cut, per unit area, and so is the sum of the two new faces' energies. The rigid one moves the two sides apart with no atom relaxed, and the traction is its slope with the opening. The cut is the one with the lowest relaxed work that was found in the plane's own cell, and the lowest work also counts any wider cell that was searched. Griffith's toughness is the stress intensity at which a sharp mode-I crack on this plane releases the lowest work, by anisotropic elasticity in plane strain. It is given as a range over the directions of the crack's front. It leaves out lattice trapping and plastic flow, so a ductile metal's real toughness is far higher. The z axis is the plane's normal, so a slab's upper face is (3 1 0).", "method": "r²SCAN in VASP 6.6.1 (a patched build), on 28 atoms that are 15.8 Å thick, in a cell of 3.57 × 5.65 Å, with about 12.5 Å of vacuum once they're apart. The learned potential PET-MAD ranked 1 cut of the plane's own cell, and searched the lowest for other forms, in 32 relaxations from shakes and bursts of heat. It searched 3 doubled cells likewise, for reconstructions and stepped cuts, in 165 more. r²SCAN then relaxed the starts that are listed, and every value and structure here is DFT's. No atom was added or removed, and a reconstruction of a longer period would be missed. Proposed forms in which a layer peels off, or a whole dense plane of a clean face slides onto other sites, were left out, since in a metastable crystal they begin another phase. The slab's middle, with 8 of its atoms, was held as in the crystal. The rest was relaxed on 72 k-points, and the energy is on 200 k-points, with Methfessel–Paxton smearing of 0.3 eV and, where its faces differ, a dipole correction. A relaxation had that only if the slab has a gap and its two vacuum levels differ by over 1 eV. The closed cell has the same points in the plane, and its cut was opened by lengthening its third vector, with fewer points along that as it opens, which can move the curve's tail by up to 3% of the work. All values are from plane waves to 600 eV and the PAW dataset Cu_GW. Stresses were corrected for the basis's Pulay stress. The clean cells were run without spin. PBEsol, RPBE and r²SCAN+rVV10 repeated the key energies, and the traction at r²SCAN's peak, as single points on its structures, strained to their own lattices, but for r²SCAN+rVV10, which is on r²SCAN's. The other functionals had the starting moments of r²SCAN's magnetic states, and tried no others. Bader's charges are from critic2. Neighbours are listed out to 3.08 Å, or to 1.22 times the nearest one's distance if that is more, and gaps are those on the k-mesh. There is no spin–orbit coupling, zero-point motion or temperature.", "known_errors": "The main method missed its check against published measurements, most of them taken from abstracts or at second hand: Griffith's toughness was off by 64% (1.3 MPa√m) at the median of 12 measured planes of metallic crystals, and too low in 9, as plastic flow adds to the real one, and the order was right in 60% of the pairs whose measurements differ by over 30%. The plane of lowest toughness was one that is seen to cleave most readily in 36 of 47 crystals. In a sample of planes, a finer k-mesh or a thicker slab moved the work by under 1%, but by 3% where a face reconstructs deeply. Single points in a second code, our DFT code, on the same structures gave most works within 2%, and all within about 4%. With dispersion a slab still attracts its images: twice the vacuum raised such functionals' works by up to 0.013 J/m², which is 3% of a layered crystal's. A harder search of the wider cells was then added wherever a wider form competes, except in metallic elements, but such a plane may have a still lower one. The traction is that of the cut of the lowest rigid work, and on the learned potential another cut's peak is over 10% lower in 4% of planes.", "rigid_work_of_separation_J_per_m2": {"r2SCAN": 3.91, "PBEsol": 4.09, "RPBE": 2.81, "r2SCAN+rVV10": 4.53}, "relaxed_work_of_separation_J_per_m2": {"r2SCAN": 3.79, "PBEsol": 3.98, "RPBE": 2.73, "r2SCAN+rVV10": 4.4}, "agreement_on_the_lowest_work": "The methods span 1.67 J/m², or 45% of their mean size.", "peak_traction_GPa": {"r2SCAN": 22.9, "PBEsol": 24.4, "RPBE": 18.0, "r2SCAN+rVV10": 24.7}, "agreement_on_the_traction": "The methods span 6.7 GPa, or 30% of their mean size.", "opening_at_the_peak_r2SCAN_ang": 0.6, "Griffith_toughness_r2SCAN_MPa_sqrt_m": [0.77, 0.82], "stiffness_along_the_normal_r2SCAN_GPa": 224, "cut": {"bonds_broken_in_the_cell": "14 Cu–Cu of 2.53 Å", "outermost_atoms": "1 Cu on both faces", "gap_between_its_atomic_planes_ang": 0.56, "bonds_broken_per_nm2": 69.3, "rigid_work_per_broken_bond_r2SCAN_eV": 0.35}, "perfect_crystal_r2SCAN": {"space_group": "Fm-3m (225)", "conventional_cell_to_which_the_indices_refer": {"a_ang": 3.573}, "atoms": [{"element": "Cu", "neighbours_ang": "12 Cu at 2.527", "bader_charge_e": 0.0}]}, "rigid_opening_r2SCAN": {"columns": ["opening_ang", "energy_J_per_m2", "traction_GPa"], "rows": ["0 | 0.0 | -0.05", "0.15 | 0.098 | 12.0", "0.3 | 0.337 | 19.1", "0.45 | 0.648 | 22.2", "0.6 | 0.99 | 22.9", "0.8 | 1.444 | 22.1", "1.05 | 1.963 | 19.3", "1.4 | 2.556 | 14.7", "1.9 | 3.141 | 9.09", "2.6 | 3.584 | 4.13", "3.6 | 3.824 | 1.2", "apart | 3.909 | –"]}, "starts_on_the_coarser_mesh_r2SCAN": [{"start": "the rigid cut", "work_J_per_m2": 3.79, "ended": "as the one given"}, {"start": "a shake of the best", "work_J_per_m2": 3.79}], "relaxed_slab_r2SCAN": {"work_function_eV": 4.33, "outermost_atoms_of_either_face": [{"element": "Cu", "depth_ang": 0.0, "moved_outwards_ang": -0.14, "moved_sideways_ang": 0.04, "neighbours_ang": "1 Cu at 2.407, 2 Cu at 2.429, 2 Cu at 2.489, 1 Cu at 2.505", "bader_charge_e": -0.01}, {"element": "Cu", "depth_ang": 0.5, "moved_outwards_ang": -0.07, "moved_sideways_ang": 0.0, "neighbours_ang": "1 Cu at 2.473, 4 Cu at 2.486, 3 Cu at 2.506", "bader_charge_e": -0.02}, {"element": "Cu", "depth_ang": 0.98, "moved_outwards_ang": 0.01, "moved_sideways_ang": 0.01, "neighbours_ang": "5 Cu at 2.503, 1 Cu at 2.513, 2 Cu at 2.528, 1 Cu at 2.541", "bader_charge_e": -0.01}, {"element": "Cu", "depth_ang": 1.52, "moved_outwards_ang": 0.04, "moved_sideways_ang": 0.04, "neighbours_ang": "2 Cu at 2.429, 3 Cu at 2.499, 1 Cu at 2.512, 2 Cu at 2.542, 3 Cu at 2.576", "bader_charge_e": 0.0}, {"element": "Cu", "depth_ang": 2.13, "moved_outwards_ang": -0.02, "moved_sideways_ang": 0.02, "neighbours_ang": "1 Cu at 2.407, 2 Cu at 2.483, 2 Cu at 2.509, 5 Cu at 2.524, 2 Cu at 2.577", "bader_charge_e": 0.02}], "structure": {"cell_ang": [[3.573, 0.0, 0.0], [0.0, 5.65, 0.0], [0.0, 0.0, 27.8]], "atoms_ang": ["Cu 1.787 1.731 6.391", "Cu 3.573 3.390 6.890", "Cu 5.360 5.076 7.371", "Cu 7.147 6.743 7.907", "Cu 8.933 8.493 8.525", "Cu 10.720 10.190 9.078", "Cu 12.507 11.873 9.639", "Cu 14.293 13.557 10.203", "Cu 16.080 15.255 10.771", "Cu 17.867 16.950 11.336", "Cu 19.653 18.645 11.900", "Cu 21.440 20.340 12.465", "Cu 23.227 22.035 13.030", "Cu 25.013 23.730 13.595", "Cu 26.800 25.425 14.160", "Cu 28.587 27.120 14.725", "Cu 30.373 28.815 15.290", "Cu 32.160 30.509 15.855", "Cu 33.946 32.204 16.419", "Cu 35.733 33.899 16.984", "Cu 37.520 35.597 17.552", "Cu 39.306 37.281 18.116", "Cu 41.093 38.964 18.676", "Cu 42.880 40.661 19.229", "Cu 44.666 42.411 19.847", "Cu 46.453 44.078 20.384", "Cu 48.240 45.765 20.865", "Cu 50.026 47.423 21.364"]}}, "run_times": ["r²SCAN relaxation of the crystal, in VASP (1 atoms): 227 s on 16 vCPUs (AMD EPYC).", "a search of cuts and their faces on the learned potential PET-MAD (28 atoms): 162 s on 16 vCPUs (AMD EPYC).", "r²SCAN relaxation of a slab, in VASP (28 atoms): 1,147 s on 32 vCPUs (AMD EPYC).", "r²SCAN relaxation of a slab, from a shake, in VASP (28 atoms): 2,338 s on 32 vCPUs (AMD EPYC).", "r²SCAN single point of the closed cell, in VASP (28 atoms): 2,203 s on 32 vCPUs (AMD EPYC).", "r²SCAN single point of a slab, in VASP, 2 runs (28 atoms): 1,465 to 1,885 s each on 32 vCPUs (AMD EPYC, Intel Xeon).", "r²SCAN single point of a partly opened cut, in VASP, 10 runs (28 atoms): 1,597 to 3,192 s each on 32 vCPUs (AMD EPYC, Intel Xeon).", "PBEsol relaxation of the crystal, in VASP (1 atoms): 38 s on 16 vCPUs (AMD EPYC).", "PBEsol single point of the closed cell, in VASP (28 atoms): 9,745 s on 32 vCPUs (AMD EPYC).", "PBEsol single point of a slab, in VASP, 2 runs (28 atoms): 1,550 to 1,699 s each on 32 vCPUs (AMD EPYC).", "PBEsol single point of a partly opened cut, in VASP (28 atoms): 2,169 s on 32 vCPUs (AMD EPYC).", "RPBE relaxation of the crystal, in VASP (1 atoms): 43 s on 16 vCPUs (AMD EPYC).", "RPBE single point of the closed cell, in VASP (28 atoms): 809 s on 32 vCPUs (Intel Xeon).", "RPBE single point of a slab, in VASP, 2 runs (28 atoms): 1,066 to 1,328 s each on 32 vCPUs (AMD EPYC).", "RPBE single point of a partly opened cut, in VASP (28 atoms): 1,841 s on 32 vCPUs (AMD EPYC).", "r²SCAN+rVV10 single point of the closed cell, in VASP (28 atoms): 2,250 s on 32 vCPUs (AMD EPYC).", "r²SCAN+rVV10 single point of a slab, in VASP, 2 runs (28 atoms): 1,644 to 2,344 s each on 32 vCPUs (AMD EPYC, Intel Xeon).", "r²SCAN+rVV10 single point of a partly opened cut, in VASP (28 atoms): 3,184 s on 32 vCPUs (Intel Xeon).", "a search of faces in a wider cell on the learned potential PET-MAD, 3 runs (56 atoms): 291 to 459 s each on 16 vCPUs (AMD EPYC, Intel Xeon).", "r²SCAN phonons and stiffness of the unstrained crystal, in VASP (32 atoms): 7,975 s on 32 vCPUs (AMD EPYC)."]}